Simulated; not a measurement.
{"formula": "CsNaSiF6", "space_group": "P312", "property": "orbital make-up of the electronic states", "method": {"name": "r²SCAN, with Löwdin's projections of the states", "program": "our DFT code", "known_error": "In our tests on 61 crystals, our DFT code and VASP agreed within 0.05 eV on a centre and 1 point on a share nine times in ten, but another choice of orbitals often changes a share by 10 to 60% of itself, and typically moves a centre by 0.1 eV, or by 0.3 for an early metal's d and 0.7 for a metal's p."}, "notes": ["Our DFT code projects the states on free atoms' orbitals, made orthogonal by Löwdin's method, and our own script averages over energy, so counts and shares are approximate.", "A shell's centre is the mean energy of the middle 80% of its filled states, over all its element's atoms, and its marks are the means around their 10% and 90% points. Its count includes its share of the bonds, so a formally empty shell has one too.", "What a shell has below the lowest energy that is counted, as in the 2s bands of N, O and F, is left out, so its count can be short.", "Energies are from the valence-band top, and states are counted down to −12 eV, or −17 for Cs 5p. A shell may have gaps between its marks, so its centre is a mean and needn't be a level. Weight in a distant band can pull a mark far out, and the centre too.", "The shares of the highest filled and the lowest empty state are means over any states that are degenerate with them. Those within 0.3 eV can differ, since a flatter band nearby can outweigh that state.", "The empty d shell of Cs isn't projected on, so the other atoms' shares take in part of that weight.", "These states are calculated without spin–orbit coupling, which would split Cs 5p.", "The remaining notes are on the crystal's structure and ground state.", "The gap of a halide in r²SCAN is typically 25 to 35% too narrow, by our tests."], "caution": "Some of these results are doubtful; see the notes after them.", "values": {"filled_shells": {"Cs 5p": {"electrons_per_atom": 6.0, "centre_eV": -3.99, "lower_mark_eV": -4.4, "upper_mark_eV": -2.6}, "Si 3p": {"electrons_per_atom": 0.6, "centre_eV": -3.67, "lower_mark_eV": -4.3, "upper_mark_eV": -3.0}, "F 2p": {"electrons_per_atom": 5.7, "centre_eV": -1.63, "lower_mark_eV": -4.1, "upper_mark_eV": -0.1}}, "shares_within_0.3_eV_of_the_valence_band_top_percent": {"F 2p": 99, "the rest": 1}, "shares_within_0.3_eV_of_the_conduction_band_bottom_percent": {"F 2p": 1, "the rest": 99}, "shares_of_the_highest_filled_state_percent": {"F 2p": 96, "the rest": 4}, "shares_of_the_lowest_empty_state_percent": {"the rest": 100}}, "structure": {"cell": {"a": 5.515, "c": 6.138}, "sites": [["Cs", "1a", 0, 0, 0], ["Na", "1d", "1/3", "2/3", 0.5], ["Si", "1f", "2/3", "1/3", 0.5], ["F", "6l", 0.4194, 0.0772, 0.6595]], "relaxed_in": "r²SCAN", "starting_structure": "a calculated one from the Alexandria database"}, "ground_state": {"method": "r²SCAN", "program": "our DFT code", "energy_above_hull_meV_per_atom": 29, "magnetic_order": "none"}, "notes_on_the_results": {"notes": ["The highest energy at which Cs 5p holds most of the states is −3.88 eV, with no empty range between that and the next filled states.", "The rest of the states lies in shells that aren't named, such as most elements' outer s, or in no orbital, as between the atoms. At the conduction-band bottom it is so large that the named shells are a poor description. Most metals' empty p shells aren't projected on, so their neighbours' counts and shares take in part of that weight."]}, "run_times": {"this_property": ["Our DFT code, r²SCAN single point with density of states (9 atoms, 144 k-points, 1,296-point k-mesh for the density of states): 20 s on 16 vCPUs (Intel Xeon)."]}}